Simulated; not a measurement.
{"formula": "SrAl2", "space_group": "P4/nmm", "property": "orbital make-up of the electronic states", "method": {"name": "r²SCAN, with Löwdin's projections of the states", "program": "our DFT code", "known_error": "In our tests on 61 crystals, our DFT code and VASP agreed within 0.05 eV on a centre and 1 point on a share nine times in ten, but another choice of orbitals often changes a share by 10 to 60% of itself, and typically moves a centre by 0.1 eV, or by 0.3 for an early metal's d and 0.7 for a metal's p."}, "notes": ["Our DFT code projects the states on free atoms' orbitals, made orthogonal by Löwdin's method, and our own script averages over energy, so counts and shares are approximate.", "A shell's centre is the mean energy of the middle 80% of its filled states, over all its element's atoms, and its marks are the means around their 10% and 90% points. Its count includes its share of the bonds, so a formally empty shell has one too.", "Energies are from the Fermi level, and states are counted down to −17 eV. A shell may have gaps between its marks, so its centre is a mean and needn't be a level. Weight in a distant band can pull a mark far out, and the centre too.", "Densities of states are of both spins, and are converged to about 5%, except beside narrow peaks and in dips. Those at the Fermi level are averaged over about 0.1 eV, so beside a steep edge they take in its tail.", "The rest of the states lies in shells that aren't named, such as most elements' outer s, or in no orbital, as between the atoms. Most metals' empty p shells aren't projected on, so their neighbours' counts and shares take in part of that weight.", "The empty d shell of Sr is projected on for the shares, and not for the counts.", "The d shell of Sr is wide enough to take in part of the neighbours' states, so its weight at the Fermi level can be too high."], "caution": "The crystal's structure or ground state is in some doubt; see the notes after the results.", "structure": {"origin_choice": 2, "cell": {"a": 4.474, "c": 7.87}, "sites": [["Sr", "2c", 0.25, 0.25, 0.3246], ["Al", "2a", 0.75, 0.25, 0], ["Al", "2c", 0.25, 0.25, 0.7973]], "relaxed_in": "r²SCAN", "starting_structure": "a calculated one from the Alexandria database"}, "values": {"filled_shells": {"Al 3p": {"electrons_per_atom": 2.5, "centre_eV": -2.67, "lower_mark_eV": -6.5, "upper_mark_eV": -0.7}}, "states_at_the_fermi_level_per_eV_per_atom": 0.19, "mean_states_per_eV_per_atom_in_ranges_from_the_fermi_level": {"−1.5 to 0 eV": 0.43, "−0.3 to 0 eV": 0.24, "0 to 0.3 eV": 0.25, "0 to 1.5 eV": 0.49}, "shares_at_the_fermi_level_percent": {"Al 3p": 48, "Sr 4d": 35, "the rest": 17}, "states_at_the_fermi_level_per_eV_per_atom_of_its_element": {"Sr 4d": 0.2, "Al 3p": 0.13}}, "ground_state": {"method": "r²SCAN", "program": "our DFT code", "energy_above_hull_meV_per_atom": 17, "magnetic_order": "none"}, "notes_on_the_results": {"notes": ["Within 1.5 eV of the Fermi level the density of states, per eV and atom and averaged over about 0.1 eV, is highest (0.88) at +0.60 eV. It stays above half of that from +0.33 to +1.03 eV. Within 1.5 eV of the Fermi level it is lowest (0.12) at +0.05 eV.", "The remaining notes are on the crystal's structure and ground state.", "The crystal lies 17 meV per atom above another structure of this formula, one from the Materials Project in space group Imma."]}, "run_times": {"this_property": ["Our DFT code, r²SCAN single point with density of states, 2 runs (6 atoms, 320 k-points, 2,025-point k-mesh for the density of states): 30 to 31 s each on 4 vCPUs (Intel Xeon).", "Of these, the runs added for the analysis of the shells (methods run: r²SCAN) used 2.0 vCPU-minutes.", "Of these, the runs added for the analysis of the Fermi level (methods run: r²SCAN) used 2.1 vCPU-minutes.", "A calculation may also rest on runs that weren't added for it."]}}